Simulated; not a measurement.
{"formula": "TlAl(SO4)2", "space_group": "P-3m1", "property": "orbital make-up of the electronic states", "method": {"name": "r²SCAN, with Löwdin's projections of the states", "program": "our DFT code", "known_error": "In our tests on 61 crystals, our DFT code and VASP agreed within 0.05 eV on a centre and 1 point on a share nine times in ten, but another choice of orbitals often changes a share by 10 to 60% of itself, and typically moves a centre by 0.1 eV, or by 0.3 for an early metal's d and 0.7 for a metal's p."}, "notes": ["Our DFT code projects the states on free atoms' orbitals, made orthogonal by Löwdin's method, and our own script averages over energy, so counts and shares are approximate.", "A shell's centre is the mean energy of the middle 80% of its filled states, over all its element's atoms, and its marks are the means around their 10% and 90% points. Its count includes its share of the bonds, so a formally empty shell has one too.", "Energies are from the valence-band top, and states are counted down to −12 eV, or −17 for Tl 6s. A shell may have gaps between its marks, so its centre is a mean and needn't be a level. Weight in a distant band can pull a mark far out, and the centre too.", "The shares of the highest filled and the lowest empty state are means over any states that are degenerate with them. Those within 0.3 eV can differ, since a flatter band nearby can outweigh that state.", "The rest of the states lies in shells that aren't named, such as most elements' outer s, or in no orbital, as between the atoms.", "These states are calculated without spin–orbit coupling, which would split Tl 6p.", "The remaining notes are on the crystal's structure and ground state.", "The gap in r²SCAN is typically 20 to 30% too narrow, by our tests.", "With spin–orbit coupling a gap in r²SCAN is usually too narrow, so it needn't be nearer the real one than the gap without."], "caution": "Some of these results are doubtful; see the notes after them.", "values": {"filled_shells": {"Tl 6s": {"electrons_per_atom": 2.0, "centre_eV": -1.69, "lower_mark_eV": -4.2, "upper_mark_eV": -0.3}, "Tl 6p": {"electrons_per_atom": 0.4, "centre_eV": -3.44, "lower_mark_eV": -7.2, "upper_mark_eV": -1.5}, "Al 3p": {"electrons_per_atom": 0.8, "centre_eV": -7.4, "lower_mark_eV": -10.1, "upper_mark_eV": -3.0}, "S 3p": {"electrons_per_atom": 1.2, "centre_eV": -6.49, "lower_mark_eV": -8.4, "upper_mark_eV": -3.3}, "O 2p": {"electrons_per_atom": 4.9, "centre_eV": -3.11, "lower_mark_eV": -7.9, "upper_mark_eV": -0.4}}, "shares_within_0.3_eV_of_the_valence_band_top_percent": {"O 2p": 93, "Tl 6s": 5, "the rest": 1}, "shares_within_0.3_eV_of_the_conduction_band_bottom_percent": {"Tl 6p": 86, "S 3p": 2, "O 2p": 1, "Al 3p": 1, "the rest": 9}, "shares_of_the_highest_filled_state_percent": {"O 2p": 100}, "shares_of_the_lowest_empty_state_percent": {"Tl 6p": 87, "S 3p": 3, "the rest": 10}}, "structure": {"cell": {"a": 4.992, "c": 8.017}, "sites": [["Tl", "1a", 0, 0, 0], ["Al", "1b", 0, 0, 0.5], ["S", "2d", "1/3", "2/3", 0.2977], ["O", "2d", "1/3", "2/3", 0.1168], ["O", "6i", 0.1727, 0.8273, 0.3596]], "relaxed_in": "r²SCAN", "starting_structure": "a calculated one from the Materials Cloud three-dimensional crystals database, as copied in the data set Massive Atomic Diversity"}, "ground_state": {"method": "r²SCAN", "program": "our DFT code", "energy_above_hull_meV_per_atom": 36, "magnetic_order": "none"}, "notes_on_the_results": {"notes": ["What a shell has below the lowest energy that is counted, as in the 2s bands of N, O and F, is left out, so its count can be short. That limit may run through a band here, so the marks and centres of Al 3p may depend on it.", "The remaining notes are on the crystal's structure and ground state.", "The crystal lies 36 meV per atom above another structure of this formula, one built by analogy with a form of RbAlS₂O₈, in space group P-3."]}, "run_times": {"this_property": ["Our DFT code, r²SCAN single point with density of states (12 atoms, 108 k-points, 1,183-point k-mesh for the density of states): 17 s on 16 vCPUs (Intel Xeon)."]}}